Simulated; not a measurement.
{"formula": "Ag2Zn8Ga", "space_group": "C2/m", "property": "Bader charges", "method": {"name": "r²SCAN, with Bader's analysis of the density", "program": "our DFT code", "known_error": "In our tests on over 100 crystals, our DFT code's and VASP's mean charges of an element differed by 0.01 e in the median, and by about 0.3 e at most, in perchlorates, where our DFT code's match a calculation with all the electrons."}, "notes": ["Sites are numbered by element in the order of the structure's list, and are given only where an element's atoms differ by 0.05 e or more.", "A Bader charge is not an oxidation state: in a salt it's usually smaller, and in an alloy it also counts how the atoms share the space.", "Our own script averages the atoms' charges, and gives any maximum of the density on a bond between two like atoms of a non-metal or metalloid to those atoms.", "Electrons between the atoms, as in an electride, count as an atom's unless the density has a maximum there."], "values": {"mean_charges_e": {"Ag": -0.31, "Zn": 0.09, "Ga": -0.13}, "charges_of_unlike_sites_e": {"Zn1": 0.1, "Zn2": 0.12, "Zn3": 0.1, "Zn4": 0.05}, "mean_basin_volumes_Å3": {"Ag": 17.8, "Zn": 14.2, "Ga": 16.7}}, "structure": {"cell": {"a": 13.733, "b": 3.87, "c": 6.375, "beta": 101.52}, "sites": [["Ag", "4i", 0.275, 0, 0.3508], ["Zn", "4i", 0.0899, 0, 0.4623], ["Zn", "4i", 0.1799, 0, 0.9168], ["Zn", "4i", 0.3622, 0, 0.8101], ["Zn", "4i", 0.4606, 0, 0.2759], ["Ga", "2a", 0, 0, 0]], "relaxed_in": "r²SCAN", "starting_structure": "a calculated one from the Alexandria database"}, "ground_state": {"method": "r²SCAN", "program": "our DFT code", "energy_above_hull_meV_per_atom": 57, "magnetic_order": "none"}, "run_times": {"this_property": ["Our DFT code, r²SCAN single point with Bader charges (11 atoms, 600 k-points): 21 s on 16 vCPUs (AMD EPYC)."]}}